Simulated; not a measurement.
{"formula": "EuC4O4N3·3H2O", "space_group": "P3_221", "property": "a calculation that gave no result", "of": {"calculation": "magnetocrystalline anisotropy", "settings": {"functional": "r2SCAN", "self-consistent": true}}, "method": {"name": "magnetocrystalline anisotropy, for the crystal as relaxed in r²SCAN+rVV10", "program": "dft"}, "notes": ["The remaining notes are on the crystal's structure and ground state.", "r²SCAN puts Eu's filled 4f levels too high, which narrows the gap of a compound of divalent Eu or closes it, and its volume can be 5% too small. It also binds trivalent Eu too weakly, by about 0.6 eV for each Eu atom beyond its usual error, in our test against measurement.", "Beside the open 4f shell of trivalent Ce, Eu or Yb, the gap in r²SCAN+rVV10 usually opens at the 4f levels, and was 4 to 8 times too narrow in our tests on five oxides.", "r²SCAN+rVV10 can choose the wrong magnetic order, or give one to a crystal that really has none."], "caution": "The crystal's structure or ground state is in some doubt; see the notes after the results.", "structure": {"cell": {"a": 8.711, "c": 9.732}, "sites": [["Eu", "3a", 0.2253, 0, "2/3"], ["C", "6c", 0.0412, 0.7121, 0.3972], ["C", "6c", 0.098, 0.6219, 0.4952], ["O", "3b", 0.7553, 0, "1/6"], ["O", "6c", 0.0621, 0.465, 0.4768], ["O", "6c", 0.1823, 0.7122, 0.5992], ["O", "6c", 0.3387, 0.5209, 0.6656], ["N", "3a", 0.9263, 0, "2/3"], ["N", "6c", 0.0647, 0.8716, 0.433], ["H", "6c", 0.073, 0.721, 0.8909], ["H", "6c", 0.2893, 0.5986, 0.6489], ["H", "6c", 0.1322, 0.5368, 0.0181]], "relaxed_in": "r²SCAN+rVV10", "starting_structure": "a measured one from the Crystallography Open Database"}, "ground_state": {"method": "r²SCAN+rVV10", "program": "dft", "energy_above_hull_meV_per_atom": 148, "magnetic_order": "ferrimagnetic", "kind_of_order_is_decided_in_this_method": false}, "notes_on_the_results": {"notes": ["The anisotropy is not settled, since the spins' response to spin–orbit coupling comes out unstable. An unstable response may be the method's fault, or the calculated collinear order may be no minimum.", "The remaining notes are on the crystal's structure and ground state.", "The crystal's relaxation moved far from the starting structure.", "Its Eu has a moment of about 6 μB, which marks it as trivalent, or nearly so. The real trivalent ion has no moment in its ground state, since its orbital moment, which is left out here, cancels its spin. r²SCAN+rVV10 also puts its one empty majority-spin 4f level at or just above the Fermi level, which closes any real gap or makes it far too narrow.", "The magnetic order is undecided, since the lowest states are too close to rank with confidence.", "Relaxing the crystal in its magnetic order failed or led to another order, so its structure is not its own minimum."]}, "run_times": {"this_calculation": ["r²SCAN single point with force-theorem magnetic anisotropy, stopped by an error, 3 runs (63 atoms, 3×3×3 k-mesh, spin-polarised): 9.2 to 14 min each on 16 vCPUs (AMD EPYC), summing to 34 min."]}}